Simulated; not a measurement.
{"formula": "LaRhSb", "space_group": "I4_1md", "property": "Bader charges", "method": {"name": "r²SCAN+rVV10, with Bader's analysis of the density", "program": "our DFT code", "known_error": "In our tests on over 100 crystals, our DFT code's and VASP's mean charges of an element differed by 0.01 e in the median, and by about 0.3 e at most, in perchlorates, where our DFT code's match a calculation with all the electrons."}, "notes": ["A Bader charge is not an oxidation state: in a salt it's usually smaller, and in an alloy it also counts how the atoms share the space.", "Our own script averages the atoms' charges, and gives any maximum of the density on a bond between two like atoms of a non-metal or metalloid to those atoms.", "Electrons between the atoms, as in an electride, count as an atom's unless the density has a maximum there.", "The values leave out spin–orbit coupling."], "caution": "The crystal's structure or ground state is in some doubt; see the notes after the results.", "structure": {"cell": {"a": 4.266, "c": 16.386}, "sites": [["La", "4a", 0, 0, 0], ["Rh", "4a", 0, 0, 0.4322], ["Sb", "4a", 0, 0, 0.5906]], "relaxed_in": "r²SCAN+rVV10", "starting_structure": "a calculated one from the Alexandria database"}, "values": {"mean_charges_e": {"La": 1.58, "Rh": -1.0, "Sb": -0.59}, "mean_basin_volumes_Å3": {"La": 22.3, "Rh": 24.4, "Sb": 27.9}}, "ground_state": {"method": "r²SCAN+rVV10", "program": "our DFT code", "energy_above_hull_meV_per_atom": 19, "magnetic_order": "none"}, "notes_on_the_results": {"notes": ["The remaining notes are on the crystal's structure and ground state.", "The crystal lies 19 meV per atom above another structure of this formula, one from the Materials Project in space group Pnma."]}, "run_times": {"this_property": ["Our DFT code, r²SCAN+rVV10 single point with Bader charges (6 atoms, 576 k-points): 40 s on 4 vCPUs (Intel Xeon)."]}}